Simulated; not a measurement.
{"formula": "Ta3AlC2", "space_group": "P6_3/mmc", "property": "surface energy and work function", "of": {"face": "(1 0 -1 0)", "termination": "half a plane of TaAl, with TaC at 0.89 Å beneath it as cut"}, "method": {"name": "r²SCAN on a slab", "program": "dft", "known_error": "In our r²SCAN tests, work functions were 0.2 eV too low on average and up to 0.7 (37 faces of 16 crystals), and five elements' mean surface energies within 21% of measurement; compounds' are untested."}, "notes": ["The surface stress is rough: in our test on one face of a metal, it went from 0.8 to 1.9 N/m with the mesh and the thickness.", "The cut leaves half of one plane on each side, and a face that ends in a whole plane can have very different values.", "The cut breaks 30.4 Ta–Ta (3.09 to 3.13 Å), 16.9 Ta–C (2.19 to 2.21 Å), 6.7 Al–Al (3.09 Å) and 6.7 Ta–Al (2.85 Å) bonds per nm², for the two new faces together.", "The slab is bare and stoichiometric. A learned potential (PET-OMat) chose its cut and starting positions, from which r²SCAN relaxed it. A reconstruction may have been missed, and no other thickness was tried.", "The values leave out spin–orbit coupling."], "structure": {"cell": {"a": 3.087, "c": 19.203}, "sites": [["Ta", "2a", 0, 0, 0], ["Ta", "4f", "1/3", "2/3", 0.1342], ["Al", "2b", 0, 0, 0.25], ["C", "4f", "1/3", "2/3", 0.5682]], "relaxed_in": "r²SCAN", "starting_structure": "a measured one from the Crystallography Open Database", "slab": {"atoms": 48, "thickness_A": 10.7, "surface_cell": {"a": 3.09, "b": 19.2, "gamma": 90.0}}}, "values": {"surface_energy_J_per_m2": 2.81, "work_function_eV": 4.4, "tensile_surface_stress_averaged_over_directions_N_per_m": 1.3, "outer_atoms_move_out_from_slab_middle_A": {"Ta": -0.22, "Al": -0.23}}, "ground_state": {"method": "r²SCAN", "program": "dft", "energy_above_hull_meV_per_atom": 0, "magnetic_order": "none"}, "notes_on_the_results": {"notes": ["Another cut of this face gives 3.03 J/m²."]}, "run_times": {"this_property": ["The learned potential PET-OMat, screening and relaxations of candidate slabs, 4 runs: from 44 s (at most 112 atoms, 1 face) to 3.1 min (at most 112 atoms, 13 faces) on 16 vCPUs (AMD EPYC), summing to 6.4 min.", "r²SCAN relaxation in a fixed cell, 4 runs (cell with vacuum): from 15 s (12 atoms, 144 k-points, 4 steps) to 13 min (48 atoms, 24 k-points, 6 steps) on 16 vCPUs, summing to 30 min.", "r²SCAN single point, 2 runs (12 atoms): 22 s (1,296 k-points) and 28 s (324 k-points, cell with vacuum) on 4 vCPUs (Intel Xeon).", "r²SCAN single point, 5 runs: from 20 s (12 atoms, 1,350 k-points) to 2.3 min (48 atoms, 54 k-points, cell with vacuum) on 16 vCPUs (AMD EPYC), summing to 6.2 min.", "Together these used 11 vCPU-hours.", "These runs were for 4 cuts of its faces together."]}}